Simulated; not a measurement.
{"formula": "Na5HF4", "space_group": "R-3m", "property": "effective masses", "method": {"name": "r²SCAN without spin–orbit coupling or phonons, as the bare bands' conductivity masses, averaged over each edge's carriers at 300 K", "program": "The DFT code and BoltzTraP2 26.3.1", "known_error": "In our tests against HSE06 with spin–orbit coupling, r²SCAN's mean masses were 8% off for the electrons of 12 semiconductors and 13% off for the holes of nine, which were mostly too light."}, "notes": ["A carrier's mass is the harmonic mean over directions.", "The distance to the next band is the least at one k-point, among the states within 0.1 eV of the edge.", "Values are capped at 50 mₑ. A heavier mass is only rough, and the interpolation's noise can make it far too light.", "Coordinates of k are in the reciprocal axes of the conventional cell.", "The remaining notes are on the crystal's structure and ground state.", "The gap in r²SCAN is typically 20 to 30% too narrow, by our tests."], "structure": {"cell": {"a": 3.27, "c": 40.074}, "sites": [["Na", "3a", 0, 0, 0], ["Na", "6c", 0, 0, 0.2014], ["Na", "6c", 0, 0, 0.3992], ["H", "3b", 0, 0, 0.5], ["F", "6c", 0, 0, 0.0988], ["F", "6c", 0, 0, 0.3004]], "relaxed_in": "r²SCAN", "starting_structure": "a calculated one from the Alexandria database"}, "values": {"electron_mass_mₑ": 0.57, "electron_masses_by_direction_mₑ": {"in the ab plane": 0.61, "along c": 0.5}, "electron_density_of_states_mass_mₑ": 0.57, "effective_density_of_conduction_states_at_300_K_per_cm3": 1.1e+19, "conduction_bottom_at": "zone-boundary point k = (0, 0, 1.5)", "distance_to_the_next_conduction_band_eV": 0.92, "hole_mass_mₑ": 2.0, "hole_masses_by_direction_mₑ": {"in the ab plane": 1.3, "along c": "over 50"}, "hole_density_of_states_mass_mₑ": 4.1, "effective_density_of_valence_states_at_300_K_per_cm3": 2.1e+20, "valence_top_at": "near k = (0.33, 0.33, 0)", "distance_to_the_next_valence_band_eV": "over 3"}, "ground_state": {"method": "r²SCAN", "program": "dft", "energy_above_hull_meV_per_atom": 3, "magnetic_order": "none"}, "notes_on_the_results": {"notes": ["Holes, whose edge lies at a point near k = (0.33, 0.33, 0): 1.31 mₑ in the ab plane and over 100000 along c, with a harmonic mean of 1.96. Their density-of-states mass, with all bands and valleys, is 4.14 mₑ. At the edge's own wavevector, the next band lies 3.50 eV lower. Among the states within 0.1 eV of the edge, that vertical distance falls to about 3.36 eV."]}, "run_times": {"this_property": ["r²SCAN single point with band energies, 3 runs (10 atoms, 100 k-points): from 6 s (bands at 28 k-points) to 9 s (bands at 44 k-points) on 4 vCPUs (Intel Xeon), summing to 21 s.", "r²SCAN single point with band energies, 4 runs (10 atoms, 100 k-points): from 8 s (bands at 186 k-points) to 10 s (bands at 320 k-points) on 16 vCPUs (Intel Xeon), summing to 34 s.", "BoltzTraP2, band interpolation and Boltzmann transport (10 atoms, 3 bands, 465 irreducible k-points): 18 s on 4 vCPUs (Intel Xeon).", "Together these used 12 vCPU-minutes."]}}